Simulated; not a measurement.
{"formula": "Ba3InBi3", "space_group": "Pnma", "property": "electric field gradients and quadrupole couplings", "method": {"name": "r²SCAN+rVV10", "program": "dft", "known_error": "In our tests on 74 crystals, 83 quadrupole couplings of various elements lay typically 10% from the measured ones, and within 25% four times in five, though small ones can be far off."}, "notes": ["The gradients are for atoms at rest. Vzz is the tensor's principal value of largest size. A coupling is the size of eQVzz/h, for the isotope's tabulated quadrupole moment Q (Stone, IAEA, INDC(NDS)-0833, 2021, and for Bi arXiv:2503.19488). A site's number counts its element's sites in the structure's order. The gradients are calculated with harder PAW data than usual, which can change the gradients at elements other than Bi by about a tenth.", "Spin–orbit coupling is left out, which can move the gradients at and beside In and Bi. In our tests it moved some heavy elements' by next to nothing, and Bi's in Bi₂Se₃ by over half.", "The remaining notes are on the crystal's structure and ground state.", "The ground state's band edges weren't searched for again with spin–orbit coupling, so its gap with that may be too wide. The ground state's two gaps alone don't show whether spin–orbit coupling has inverted the bands."], "caution": "Some of these results are doubtful; see the notes after them.", "structure": {"cell": {"a": 14.591, "b": 5.017, "c": 15.573}, "sites": [["Ba", "4c", 0.0637, 0.25, 0.1128], ["Ba", "4c", 0.2743, 0.25, 0.2822], ["Ba", "4c", 0.3575, 0.25, 0.9931], ["In", "4c", 0.0668, 0.25, 0.7016], ["Bi", "4c", 0.0381, 0.25, 0.3494], ["Bi", "4c", 0.1074, 0.25, 0.89], ["Bi", "4c", 0.25, 0.25, 0.6152]], "relaxed_in": "r²SCAN+rVV10", "starting_structure": "a guess, made by putting other elements into another crystal's structure, and relaxing or resizing it with learned potentials"}, "values": {"sites": {"Ba1": {"Vzz_1e21_V_per_m2": 3.74, "asymmetry": 0.44, "isotope": "137Ba", "quadrupole_coupling_size_MHz": 21.3, "highest_NQR_line_MHz": 11.0}, "Ba2": {"Vzz_1e21_V_per_m2": 8.4, "asymmetry": 0.29, "isotope": "137Ba", "quadrupole_coupling_size_MHz": 47.9, "highest_NQR_line_MHz": 24.3}, "Ba3": {"Vzz_1e21_V_per_m2": 3.84, "asymmetry": 0.28, "isotope": "137Ba", "quadrupole_coupling_size_MHz": 21.9, "highest_NQR_line_MHz": 11.1}, "In": {"Vzz_1e21_V_per_m2": -3.04, "asymmetry": 0.84, "isotope": "115In", "quadrupole_coupling_size_MHz": 56.7, "highest_NQR_line_MHz": 8.89}, "Bi1": {"Vzz_1e21_V_per_m2": -61.9, "asymmetry": 0.71, "Vzz_axis": "at 89° to its shortest bond (to In)", "isotope": "209Bi", "quadrupole_coupling_size_MHz": 631, "highest_NQR_line_MHz": 101}, "Bi2": {"Vzz_1e21_V_per_m2": 76.5, "asymmetry": 0.23, "Vzz_axis": "towards a neighbouring In", "isotope": "209Bi", "quadrupole_coupling_size_MHz": 781, "highest_NQR_line_MHz": 130}, "Bi3": {"Vzz_1e21_V_per_m2": 71.4, "asymmetry": 0.07, "Vzz_axis": "towards a neighbouring In", "isotope": "209Bi", "quadrupole_coupling_size_MHz": 729, "highest_NQR_line_MHz": 121}}}, "ground_state": {"method": "r²SCAN+rVV10", "program": "dft", "energy_above_hull_meV_per_atom": 0, "magnetic_order": "none"}, "notes_on_the_results": {"notes": ["By Löwdin's projections, Bi1's p orbital along the axis of Vzz holds 1.43 electrons, and the two across it 1.15 each on average; Bi2's p orbital along the axis of Vzz holds 1.04 electrons, and the two across it 1.38 each on average; Bi3's p orbital along the axis of Vzz holds 1.04 electrons, and the two across it 1.37 each on average. These counts move charge from anions to cations, so they compare only between sites with like neighbours, and to about 0.03 electron. In our tests such counts followed large changes of a gradient, but not always those of about 10%.", "At Ba1, Ba2, Ba3 and In, a coarser mesh of k-points may change the gradient by up to a quarter, or by 0.04 × 10²¹ V/m² where it is small.", "Where the asymmetry is near 1, Vzz's sign and axis say little.", "The remaining notes are on the crystal's structure and ground state.", "The ground state's bands, in r²SCAN+rVV10, touch or overlap only slightly, and that functional can close a real gap."]}, "run_times": {"this_property": ["r²SCAN+rVV10 single point with electric field gradients, 2 runs (28 atoms, 800 eV cutoff): 3.1 min (48 k-points) and 3.7 min (90 k-points) on 16 vCPUs (Intel Xeon).", "r²SCAN+rVV10 single point (28 atoms, 90 k-points): 2.0 min on 16 vCPUs (Intel Xeon).", "Together these used 2.3 vCPU-hours."]}}